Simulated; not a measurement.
{"formula": "AuTeBr", "space_group": "P2_1/c", "property": "electric field gradients and quadrupole couplings", "method": {"name": "r²SCAN+rVV10", "program": "dft", "known_error": "These runs use's own PAW data, which differ from the ground state's."}, "notes": ["The gradients are for atoms at rest. Vzz is the tensor's principal value of largest size. A coupling is the size of eQVzz/h, for the isotope's tabulated quadrupole moment Q (Stone, IAEA, INDC(NDS)-0833, 2021).", "Spin–orbit coupling is left out, which can move the gradients at and beside Au and Te. In our tests it moved some heavy elements' by next to nothing, and Bi's in Bi₂Se₃ by over half.", "The remaining notes are on the crystal's structure and ground state.", "In our tests on compounds of Rh, Ir, Pd, Pt or Au with oxygen or a halogen, the gap in r²SCAN+rVV10 was typically 30 to 50% narrower than HSE06's, which may itself be too wide.", "With spin–orbit coupling a gap in r²SCAN+rVV10 is usually too narrow, so it needn't be nearer the real one than the gap without."], "structure": {"cell": {"a": 6.558, "b": 7.535, "c": 7.23, "beta": 104.19}, "sites": [["Au", "4e", 0.0246, 0.1366, 0.2633], ["Te", "4e", 0.2045, 0.6297, 0.9849], ["Br", "4e", 0.3169, 0.0994, 0.095]], "relaxed_in": "r²SCAN+rVV10", "starting_structure": "a calculated one, made by putting other elements into a structure from the Materials Project or the Crystallography Open Database and relaxing it with the learned potential PET-OMat"}, "values": {"sites": {"Au": {"Vzz_1e21_V_per_m2": 18.2, "asymmetry": 0.29, "Vzz_axis": "at 87° to its shortest bond (to Br)", "isotope": "197Au", "quadrupole_coupling_size_MHz": 241, "highest_NQR_line_MHz": 122}, "Te": {"Vzz_1e21_V_per_m2": -32.8, "asymmetry": 0.34}, "Br": {"Vzz_1e21_V_per_m2": 38.5, "asymmetry": 0.1, "isotope": "79Br", "quadrupole_coupling_size_MHz": 287, "highest_NQR_line_MHz": 144}}}, "ground_state": {"method": "r²SCAN+rVV10", "program": "dft", "energy_above_hull_meV_per_atom": 0, "magnetic_order": "none"}, "notes_on_the_results": {"notes": ["By Löwdin's projections in the DFT code, Au's d orbitals hold 9.55 electrons, and dxy + dx²−y² − (dxz + dyz)/2 − dz² is −0.32, with z along the axis of Vzz. These counts move charge from anions to cations, so they compare only between sites with like neighbours, and to about 0.03 electron. A positive imbalance makes Vzz more positive, but uneven p orbitals, which aren't counted, often outweigh it.", "The gradient at Au is less sure than the known error says. Those of linear gold(I) were 11 to 38% too small, and those of square-planar gold(III) up to 1.9 mm/s off, most of all where the measured one is near zero."]}, "run_times": {"this_property": ["r²SCAN+rVV10 single point with electric field gradients (12 atoms, 120 k-points): 19 s on 4 vCPUs (Intel Xeon).", "r²SCAN+rVV10 single point (12 atoms, 120 k-points): 12 s on 16 vCPUs (Intel Xeon).", "Together these used 4.5 vCPU-minutes."]}}